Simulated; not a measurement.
{"formula": "Ba3B2Se6", "space_group": "C2/m", "property": "phonon spectrum", "method": {"name": "harmonic phonons by finite displacements in r²SCAN+rVV10", "program": "The DFT code for the forces and phonopy 4.13 for the interpolation, with our own scripts for the force constants and sums", "known_error": "In our tests of r²SCAN on insulators without moments, the highest optical frequency at Γ, without any longitudinal shift, was typically 1.3% from the measured one (91 crystals) and the entropy at 298 K 1.2% (62), with nine in ten within about 6 and 4%, but one soft polar mode was 30% too low."}, "notes": ["The force constants are from frozen waves at 6 distinct wavevectors, on a superlattice that is at least 10 Å across.", "The LO–TO splitting is from Born charges and ε∞ found by perturbation theory with r²SCAN.", "The optical frequencies at Γ are without the shift of the longitudinal modes.", "The sums over the modes are given whether or not the crystal survives to each temperature, and leave out anharmonicity and thermal expansion.", "An instability between the calculated wavevectors could be missed, as could a weak one to a uniform strain.", "The Debye temperature is that of a Debye spectrum with the same mean frequency, and can lie far from the usual one, which rests on the sound waves.", "Wavevectors q are in the reciprocal axes of the conventional cell.", "The remaining notes are on the crystal's structure and ground state.", "The gap in r²SCAN+rVV10 is typically 20 to 30% too narrow, by our tests."], "caution": "Some of these results are doubtful; see the notes after them.", "structure": {"cell": {"a": 7.555, "b": 6.951, "c": 12.631, "beta": 101.15}, "sites": [["Ba", "2a", 0, 0, 0], ["Ba", "4i", 0.165, 0, 0.3529], ["B", "4i", 0.2558, 0, 0.7625], ["Se", "4i", 0.3099, 0, 0.6143], ["Se", "8j", 0.1976, 0.2396, 0.8264]], "relaxed_in": "r²SCAN+rVV10", "starting_structure": "a calculated one from the Alexandria database"}, "values": {"has_imaginary_modes": false, "highest_frequency_cm-1": 764, "optical_frequencies_at_gamma_cm-1": [34, 35, 52, 56, 62, 64, 71, 74, 77, 79, 82, 87, 90, 108, 108, 112, 116, 128, 157, 158, 183, 186, 258, 260, 413, 416, 684, 701, 732, 739], "highest_longitudinal_frequency_at_gamma_cm-1": 761, "frequencies_at_zone_boundary_cm-1": {"q = (0, 0, 1/2)": [16, 21, 24, 26, 43, 49, 57, 63, 65, 67, 73, 74, 78, 79, 81, 94, 104, 113, 115, 137, 140, 157, 158, 183, 188, 258, 260, 414, 415, 701, 706, 732, 739], "q = (1/2, 1/2, 0)": [21, 41, 42, 51, 57, 59, 64, 68, 70, 72, 80, 85, 89, 89, 94, 94, 104, 104, 109, 127, 130, 164, 165, 177, 178, 256, 256, 407, 409, 677, 680, 750, 755], "q = (1, 0, 0)": [26, 36, 38, 39, 46, 50, 60, 61, 65, 70, 74, 78, 84, 85, 93, 99, 102, 106, 106, 113, 121, 153, 155, 186, 187, 259, 260, 406, 409, 689, 692, 756, 764], "q = (1, 0, 1/2)": [29, 31, 33, 45, 45, 50, 59, 63, 64, 71, 73, 77, 82, 90, 96, 98, 99, 102, 108, 112, 122, 153, 154, 185, 188, 259, 260, 407, 409, 690, 690, 758, 762], "q = (1/2, 1/2, 1/2)": [29, 31, 42, 51, 62, 64, 65, 66, 71, 74, 74, 82, 82, 91, 95, 95, 99, 108, 114, 126, 130, 164, 165, 177, 178, 255, 257, 406, 409, 676, 680, 750, 755]}, "dispersion_cm-1": {"(ζ, 0, 0)": {"ζ = 0": [0, 0, 0, 34, 35, 52, 56, 62, 71, 73, 74, 77, 79, 82, 90, 108, 108, 112, 116, 116, 128, 157, 158, 186, 187, 258, 260, 414, 416, 686, 701, 732, 739], "ζ = 1/2*": [17, 27, 36, 37, 44, 60, 61, 64, 65, 69, 74, 79, 80, 89, 93, 104, 105, 106, 109, 113, 122, 154, 156, 187, 187, 259, 259, 411, 412, 688, 693, 743, 752], "ζ = 1": [26, 36, 38, 39, 46, 50, 60, 61, 65, 70, 74, 78, 84, 85, 93, 99, 102, 106, 106, 113, 121, 153, 155, 186, 187, 259, 260, 406, 409, 689, 692, 756, 764]}, "(0, ζ, 0)": {"ζ = 0": [0, 0, 0, 34, 35, 52, 57, 62, 64, 74, 77, 79, 82, 87, 90, 93, 108, 108, 112, 124, 128, 158, 164, 183, 186, 258, 260, 413, 416, 684, 701, 739, 761], "ζ = 1/2*": [27, 39, 39, 48, 55, 55, 56, 72, 73, 75, 78, 79, 84, 89, 95, 99, 100, 102, 110, 129, 130, 164, 167, 175, 181, 257, 257, 406, 409, 676, 682, 751, 759], "ζ = 1": [26, 36, 38, 39, 46, 50, 60, 61, 65, 70, 74, 78, 84, 85, 93, 99, 102, 106, 106, 113, 121, 153, 155, 186, 187, 259, 260, 406, 409, 689, 692, 756, 764]}, "(0, 0, ζ)": {"ζ = 0": [0, 0, 0, 34, 35, 52, 56, 62, 65, 71, 74, 77, 79, 82, 88, 90, 108, 112, 116, 127, 144, 157, 158, 185, 186, 258, 261, 413, 416, 701, 705, 732, 739], "ζ = 1/4*": [10, 12, 23, 31, 33, 52, 57, 62, 65, 72, 74, 75, 79, 81, 82, 93, 106, 112, 115, 132, 143, 157, 158, 184, 187, 259, 260, 414, 416, 701, 706, 732, 739], "ζ = 1/2": [16, 21, 24, 26, 43, 49, 57, 63, 65, 67, 73, 74, 78, 79, 81, 94, 104, 113, 115, 137, 140, 157, 158, 183, 188, 258, 260, 414, 415, 701, 706, 732, 739]}}, "density_of_states": {"bin_width_cm-1": 40, "percent_of_modes": [9, 27, 23, 8, 9, 0, 6, 0, 0, 0, 6, 0, 0, 0, 0, 0, 1, 5, 6, 0]}, "mean_frequency_cm-1": 197, "mean_frequency_by_element_cm-1": {"Ba": 78, "B": 581, "Se": 128}, "debye_temperature_of_the_mean_frequency_K": 377, "widest_gap_cm-1": 260, "branch_groups": [{"branches": 21, "range_cm-1": [0, 145], "kinetic_energy_percent": {"Se": 57, "Ba": 42}}, {"branches": 4, "range_cm-1": [153, 189], "kinetic_energy_percent": {"Se": 93}}, {"branches": 2, "range_cm-1": [255, 261], "kinetic_energy_percent": {"Se": 99}}, {"branches": 2, "range_cm-1": [405, 416], "kinetic_energy_percent": {"B": 96}}, {"branches": 2, "range_cm-1": [676, 709], "kinetic_energy_percent": {"B": 93}}, {"branches": 2, "range_cm-1": [732, 764], "kinetic_energy_percent": {"B": 93}}], "zero_point_energy_meV_per_atom": 36.6, "vibrational_free_energy_meV_per_atom": {"50 K": 35, "100 K": 28, "200 K": 2, "298 K": -34, "600 K": -185, "1000 K": -444}, "vibrational_entropy_J_per_K_mol_atoms": {"50 K": 8.1, "100 K": 18.0, "200 K": 31.0, "298 K": 39.5, "600 K": 55.7, "1000 K": 68.2}, "isochoric_heat_capacity_J_per_K_mol_atoms": {"50 K": 11.3, "100 K": 16.8, "200 K": 20.5, "298 K": 22.2, "600 K": 24.0, "1000 K": 24.6}, "isochoric_specific_heat_at_298_K_J_per_g_K": 0.269, "mean_on_site_force_constant_N_per_m": {"Ba": 58, "B": 238, "Se": 125}, "rms_displacement_along_one_axis_at_298_K_Å": null, "rms_displacement_along_one_axis_at_0_K_Å": null, "rms_displacement_by_axis_at_298_K_Å": null}, "ground_state": {"method": "r²SCAN+rVV10", "program": "dft", "energy_above_hull_meV_per_atom": 68, "magnetic_order": "none"}, "notes_on_the_results": {"notes": ["No mode is imaginary at the wavevectors that were calculated. Between them the interpolation dips to 8i cm⁻¹ in a few modes, which is probably its own error. Calculated directly at q = (1/3, 0, 1/3), where it gave 7i, the lowest mode is 17 cm⁻¹.", "The zone's boundary is listed only where a wave doubles the cell. The softest mode there has 54% of its kinetic energy on Se and 44% on Ba, and moves the atoms mostly along a.", "The displacements are unsettled and may be far off, and the sums at 50 to 200 K are less sure than the rest, since they rest on the longest waves, which the interpolation makes too soft.", "The dispersion's lines are in the reciprocal axes of the conventional cell, and run from Γ up to the wave that doubles the primitive cell. A point with * is interpolated, which is least sure for the lowest branches, and can make a real mode imaginary. At ζ = 0 the longitudinal modes have their shift for that direction. Here the interpolation may well make the lowest modes too soft."]}, "run_times": {"this_property": ["r²SCAN+rVV10 single point (11 atoms, 72 k-points): 20 s on 4 vCPUs (AMD EPYC).", "r²SCAN+rVV10 single point, 101 runs: from 10 s (11 atoms, 72 k-points) to 90 s (66 atoms, 12 k-points) on 16 vCPUs (AMD EPYC), summing to 40 min.", "r²SCAN DFPT permittivity and Born charges with their ground state (11 atoms, 48 k-points, further k-points of its own for the field's response): 42 s on 16 vCPUs (AMD EPYC).", "phonopy, phonon spectrum and thermal properties from given force constants (11 atoms): 3 s on 4 vCPUs (AMD EPYC).", "phonopy, phonon density of states from given force constants (11 atoms): 2 s on 4 vCPUs (AMD EPYC).", "phonopy, phonon dispersion from given force constants (11 atoms): 1 s on 4 vCPUs (AMD EPYC).", "Together these used 11 vCPU-hours."]}}